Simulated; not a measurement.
{"formula": "Ba3MgRe2O9", "space_group": "P-3m1", "property": "altermagnetism and spin splitting", "method": {"name": "r²SCAN", "program": "dft", "known_error": "Its classing of a given order agreed with a second analysis for all 137 antiferromagnets in our tests, so it is as sure as the calculated order and structure."}, "notes": ["These values belong to the calculated collinear order, which may well not be the real one, and another order would have others.", "The values leave out spin–orbit coupling.", "The remaining notes are on the crystal's structure and ground state.", "The ground state's two gaps alone don't show whether spin–orbit coupling has inverted the bands.", "The magnetic orders were compared without spin–orbit coupling, which is strong on Re, and can change which is lowest.", "r²SCAN can choose the wrong magnetic order, or give one to a crystal that really has none."], "caution": "The crystal's structure or ground state is in some doubt; see the notes after the results.", "structure": {"cell": {"a": 5.712, "c": 7.004}, "sites": [["Ba", "1a", 0, 0, 0], ["Ba", "2d", "1/3", "2/3", 0.342], ["Mg", "1b", 0, 0, 0.5], ["Re", "2d", "1/3", "2/3", 0.8344], ["O", "3e", 0.5, 0, 0], ["O", "6i", 0.1731, 0.8269, 0.6769]], "relaxed_in": "r²SCAN", "starting_structure": "a calculated one, made by putting other elements into a structure from the Materials Project or the Crystallography Open Database and relaxing it with the learned potential PET-OMat"}, "values": {"is_altermagnet": false, "largest_spin_moment_within_a_sphere_μB": 0.69}, "ground_state": {"method": "r²SCAN", "program": "dft", "energy_above_hull_meV_per_atom": 10, "magnetic_order": "antiferromagnetic"}, "notes_on_the_results": {"notes": ["In the calculated order, spins are opposed in 2/3 of the Re–Re pairs at 4.03 Å and in 2/3 at 5.71 Å. The real crystal's pattern can be another.", "It isn't an altermagnet, since a translation takes one spin's atoms to the other's, which makes the two spins' bands the same at every k-point. None of the orders that were searched is one.", "The remaining notes are on the crystal's structure and ground state.", "In its magnetic order, a distortion strains the crystal by up to 1.6% and shifts atoms by up to 0.02 Å, which is averaged out in the structure that is given.", "Without a U, the gap in r²SCAN of a compound with moments on an open d shell can be several times too narrow."]}}